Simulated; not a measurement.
{"compound": "C4N4S4Si", "formula": "C4N4S4Si", "g_per_mol": 260.4, "smiles": "S=C=N[Si](N=C=S)(N=C=S)N=C=S", "crystal": "The start is a measured structure (Seiler et al., 2003, Zeitschrift fuer Anorganische und Allgemeine Chemie 629 1403; COD 1541741). As it's used here, it's in I4_1/a and is made of molecules, with 8 C4N4S4Si in a primitive cell.", "method": "Plane-wave PAW DFT in VASP 6.6.1, at 520 eV, without spin–orbit coupling. rev-vdW-DF2 relaxed the crystal, with its cell and in its starting symmetry unless a mode at Γ proved clearly unstable, and the free molecule. r²SCAN-D4, r²SCAN+rVV10 and, in all but the dearest crystals, PBE0-D4 are single points on those structures. The compound is taken to stay this crystal and to evaporate whole: melting, other crystal forms, the loss of a ligand and decomposition weren't calculated, so a value doesn't show that it can be sublimed. Each molecule is in a cube that keeps it over 9 Å from its images, with a dipole correction. The crystal's k-mesh is 2×2×2 for its energies, in a primitive cell of 14.0×14.0×14.0 Å, and repeats over at least 10.5 Å for its relaxation. PBE0's exact exchange is cut off at 7 Å in both phases. No larger or smaller molecule was tried in the vapour. Every method shares rev-vdW-DF2's harmonic vibrations. The crystal has no thermal expansion or disorder, which overstates the entropy of sublimation and the pressure. The gas is ideal, with one conformer and any mirror image. Above its melting point the real pressure is the liquid's, which is lower. The vibrations come from finite differences, of 0.007 Å in the gas and 0.015 Å in the crystal, in a cell of 104 atoms at one k-point, with Phonopy and no dipole–dipole correction. Imaginary modes count as real, and none as under 8 cm⁻¹.", "known_errors": ["In a check against measurements, rev-vdW-DF2 met our marks for enthalpies and temperatures, but missed our mark for changes between like compounds. They're mostly halides, carbonyls, cyclopentadienyls and β-diketonates, with no amide or alkoxide. Some vibrations, single points and gases' shapes were redone after its first scores.", "On 69 measured crystals the enthalpy's mean error was 13% in rev-vdW-DF2, 13% in r²SCAN-D4, 19% in r²SCAN+rVV10 and 11% in PBE0-D4, with biases of +8%, +3%, +17% and +3%. Part of that is the measurements', as two of one compound differ by 13% on average, in the 39 that have several. In rev-vdW-DF2 the change between 92 like pairs was off by 14 kJ/mol (81% of its mean size), with the right sign in 40 of the 53 changes of 10 kJ/mol or more.", "On 29, the kelvins at which a measured pressure is reached were off by 8%, 12%, 8% and 12%, in that order of methods, and the pressures by a mean 1.0, 1.6, 1.0 and 1.7 powers of ten. For the 16 metal-organics, hypothetical packings included, log10 of the calculated pressure over the measured one averaged +1.2, +1.9, +0.1 and +2.4, and 9 M(acac)3's entropies of sublimation were 12 to 20% too high, which r²SCAN+rVV10's high enthalpies offset.", "Hypothetical packings were off by 24% in 25 enthalpies and 15% in 6 temperatures, in rev-vdW-DF2. The worst temperature, ZrBr4's, was off by -44%.", "A second DFT program, our DFT code, repeated 44 early crystals' static energies on the same structures. It differed by a mean 1.5% in r²SCAN+rVV10, but was always lower in rev-vdW-DF2: by 4 to 7% for compounds with carbon, and by up to 18% for halides.", "In small crystals, 680 eV (six tested) or finer grids (five) moved the static energies by 0.6% at most. Another 3 Å on the least vacuum and the mesh's least repeat (eleven) moved them by up to 0.3%, or 2% in SbI3. A larger cell for the vibrations moved six crystals' entropies by up to 1.6%, and their lowest optical modes by up to 7%, but in 39 whose first cell had forces of over 0.04 eV/Å it moved the entropy by up to 6%, and in 17 of those a low mode by 10 to 58%. ", "For a random 30 early molecules of over 35 atoms, a longer search of the gas's shapes, from another seed, gained at most 0.6 kJ/mol (0.3% of the static energy). "], "spin": {"net_unpaired_electrons": "0", "about": "No other spin of the crystal's own molecule was calculated."}, "sublimation": [{"change": "C4N4S4Si, crystal → C4N4S4Si, gas", "static_energy_kJ_per_mol": {"rev-vdW-DF2": 111.5, "r²SCAN-D4": 107.6, "r²SCAN+rVV10": 113.8, "PBE0-D4": 122.6, "range": "15.0 kJ/mol, 13% of their mean size"}, "enthalpy_at_298_K_kJ_per_mol": {"rev-vdW-DF2": 107.3, "r²SCAN-D4": 103.4, "r²SCAN+rVV10": 109.6, "PBE0-D4": 118.4, "range": "15.0 kJ/mol, 14% of their mean size"}, "entropy_at_298_K_and_1_bar_J_per_mol_K": 262, "zero_point_change_kJ_per_mol": -3.0}], "vapour_pressure_over_the_crystal": {"°C": [25, 75, 125], "log10_Pa": {"r²SCAN-D4": [0.6, 3.2, 5.1], "r²SCAN+rVV10": [-0.5, 2.2, 4.3], "PBE0-D4": [-2.1, 0.9, 3.1]}, "K_at_which_it_is_133_Pa_(1_Torr)": {"rev-vdW-DF2": 339, "r²SCAN-D4": 326, "r²SCAN+rVV10": 346, "PBE0-D4": 374, "range": "48 K, 14% of their mean size"}}, "parts_of_the_first_static_energy_kJ_per_mol": {"parting_the_rigid_molecules_in_rev-vdW-DF2": 111.9, "their_relaxing_in_the_gas_in_rev-vdW-DF2": -0.4, "the_D4_term_of_r²SCAN-D4": 64.2, "the_D4_term_of_PBE0-D4": 132.1}, "in_rev-vdW-DF2": {"mean_bonds_Å": {"measured": {"Si–N": 1.679}, "relaxed_crystal": {"Si–N": 1.688}, "gas": {"Si–N": 1.687}}, "crystal": {"density_g_per_cm3": 1.683, "short_contacts_between_molecules_Å": {"S···C": 3.43, "S···Si": 3.89, "S···S": 3.62}, "lowest_optical_modes_at_Γ_cm-1": "26 26 26 26 28 30 31 31 33 36 36 36", "space_group": "I4_1/a", "hall_symbol": "I 4bw -1bw", "cell_Å_and_degrees": [14.894, 14.894, 18.531, 90.0, 90.0, 90.0], "fractional_sites": "S 0.2262 0.2382 0.9522; S 0.0568 0.6280 0.1727; S 0.3436 0.5695 0.6819; S 0.1667 0.9642 0.4474; Si 0.4483 0.3430 0.8151; N 0.3668 0.3019 0.8689; N 0.4886 0.2606 0.7619; N 0.4063 0.4265 0.7632; N 0.5321 0.3850 0.8663; C 0.3054 0.2745 0.9048; C 0.0180 0.7033 0.2227; C 0.3790 0.4886 0.7280; C 0.0907 0.9191 0.4016"}, "gas": {"C4N4S4Si": {"search": "The learned potential OrbMol-v2 relaxed 40 shaken starts, with any groups turned, and no other isomer tried. DFT relaxed the shape that it has in the crystal's start, and the potential's lowest. They ended within 0.3 kJ/mol.", "dipole_D": 0.0, "symmetry_within_0.3_Å": {"symmetry_number": 12}, "lowest_modes_cm-1": "9 9 13 13 13 54 54 54 226 226 270 270", "structure_Å": "S -2.539 2.750 -2.415; S -2.487 -1.938 3.147; S 1.741 -3.127 -2.652; S 3.285 2.315 1.921; Si 0.000 0.000 0.000; N -0.962 1.041 -0.915; N -0.942 -0.734 1.192; N 0.659 -1.184 -1.004; N 1.244 0.877 0.727; C -1.648 1.785 -1.568; C -1.615 -1.258 2.043; C 1.130 -2.030 -1.722; C 2.133 1.503 1.247"}}}, "doubts": ["Some of these results are doubtful; see the notes after them."], "notes_on_the_results": {"doubts": ["Free C4N4S4Si has 5 modes under 15 cm⁻¹ in size. Unless it's only a group's turning, such a mode swings too far in the harmonic model, and each may overstate the pressure two to four times."]}, "run_times": ["r²SCAN single point on a molecule, to choose its spin, in VASP (13 atoms): 47 s on 16 vCPUs (AMD EPYC).", "rev-vdW-DF2 relaxation of a crystal and its cell in VASP (104 atoms): 895 s on 16 vCPUs (AMD EPYC).", "rev-vdW-DF2 force constants of a crystal by finite differences in VASP (104 atoms): 7,708 s on 16 vCPUs (AMD EPYC).", "phonons and free energies from the force constants, in Phonopy (104 atoms): 3 s on 4 vCPUs (AMD EPYC).", "single points on a crystal, up to r²SCAN+rVV10, in VASP (104 atoms): 3,438 s on 16 vCPUs (AMD EPYC).", "single points on a crystal, up to PBE0, in VASP (104 atoms): 19,543 s on 32 vCPUs (AMD EPYC).", "rev-vdW-DF2 single point on a molecule in its crystal's shape, in VASP (13 atoms): 76 s on 16 vCPUs (AMD EPYC).", "a search of a molecule's shapes, with the learned potential OrbMol-v2 (13 atoms): 27 s on 8 vCPUs (AMD EPYC).", "rev-vdW-DF2 relaxation of a molecule in VASP, 2 runs (13 atoms): 293 to 322 s each on 16 vCPUs (AMD EPYC).", "rev-vdW-DF2 force constants of a molecule by finite differences in VASP (13 atoms): 732 s on 16 vCPUs (AMD EPYC).", "single points on a molecule, up to r²SCAN+rVV10, in VASP (13 atoms): 207 s on 16 vCPUs (AMD EPYC).", "single points on a molecule, up to PBE0, in VASP (13 atoms): 134 s on 16 vCPUs (AMD EPYC)."]}